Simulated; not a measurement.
{"formula": "Zr3Se4", "space_group": "C2/m", "property": "relaxed structure and formation energy", "method": {"name": "r²SCAN", "program": "dft", "known_error": "On compounds other than oxides and halides in our tests, it missed measured formation enthalpies by 0.06 eV per atom and volumes by 1.6% on average. Its competing phases and elements may have used any of our builds. Put on one zero, their energies agreed within 0.13 meV per atom in nine of ten, but about one magnetic run in fifty ended in another state."}, "notes": ["A learned potential took the relaxation's first steps, and DFT finished it. No distortion of lower symmetry was looked for, except any that an order of spins or orbitals brings, so the crystal may be unstable against one.", "In our tests the cohesive energies of 22 transition metals missed by 0.4 eV per atom on average, and a compound carries its elements' errors in proportion.", "The states at the Fermi level are averaged over about 0.1 eV.", "A label such as Zr1 counts that element's sites, in the structure's order.", "The formation energy is relative to ω-Zr (lower in r²SCAN than its usual form) and trigonal Se."], "caution": "Some of these results are doubtful; see the notes after them.", "values": {"formation_energy_eV_per_atom": -1.525, "energy_above_hull_meV_per_atom": 55, "cohesive_energy_eV_per_atom": 5.41, "band_gap_eV": 0.0, "states_at_fermi_level_per_eV_per_atom": 0.43, "unenhanced_sommerfeld_coefficient_mJ_per_K2_per_mol_of_atoms": 1.0, "density_g_per_cm3": 6.12, "volume_Å3_per_atom": 22.87, "magnetic_order": "antiferromagnetic", "kind_of_order_is_decided_in_this_method": true, "net_moment_μB_per_formula_unit": 0.0, "dimensions_of_bonding": 3, "is_polar": false, "nearest_neighbours_Å": {"Zr–Se": 2.68}, "neighbours": {"Zr1": "6 Se (2 at 2.68 and 4 at 2.76 Å) and 4 Zr (2 at 3.29 and 2 at 3.69 Å) [ZrSe₆ octahedron, angles 84 to 96°]", "Zr2": "6 Se at 2.69 to 2.90 Å and 3 Zr (1 at 3.29 and 2 at 3.33 Å) [ZrSe₆ octahedron, angles 80 to 104°]", "Se1": "4 Zr (1 at 2.68, 2 at 2.69 and 1 at 2.70 Å)", "Se2": "5 Zr (2 at 2.76, 2 at 2.80 and 1 at 2.90 Å)"}, "lowest_mixture_of_other_formulas": [{"formula": "Zr2Se3", "space_group": "Cc", "share_of_atoms": 0.714, "formation_energy_eV_per_atom": -1.59, "structure_is_by_analogy": true}, {"formula": "ZrSe", "space_group": "P-6m2", "share_of_atoms": 0.286, "formation_energy_eV_per_atom": -1.554, "structure_is_from": "the Materials Project"}], "energy_above_that_mixture_meV_per_atom": 55}, "structure": {"cell": {"a": 14.476, "b": 3.687, "c": 6.73, "beta": 116.99}, "sites": [["Zr", "2a", 0, 0, 0], ["Zr", "4i", 0.2535, 0, 0.2975], ["Se", "4i", 0.1086, 0, 0.4459], ["Se", "4i", 0.3661, 0, 0.0339]], "relaxed_in": "r²SCAN", "before_relaxation": {"source": "a guess, made by putting other elements into another crystal's structure, and relaxing or resizing it with learned potentials", "space_group": "C2/m", "cell": {"a": 14.538, "b": 3.699, "c": 6.703, "beta": 116.56}, "sites": [["Zr", "2a", 0, 0, 0], ["Zr", "4i", 0.2529, 0, 0.2891], ["Se", "4i", 0.1122, 0, 0.4495], ["Se", "4i", 0.3687, 0, 0.0357]]}}, "notes_on_the_results": {"notes": ["The hull is built from a list of measured and predicted phases of these elements, in the same method. Most of those were relaxed by a learned potential and then loosely by DFT, which in a few left the potential's cell as it was. Unlike the crystal, the competing phases and elements weren't searched for opposed orders of spins that no one atom holds, which could lower some of them.", "Another structure of this formula, one built by analogy with a form of Ti₃Se₄, in space group P6_3/m, lies 35 meV per atom below the crystal. That structure has a formation energy of −1.560 eV per atom and 25.5 Å³ per atom, and is listed with 14 atoms in its primitive cell. On its own mesh of k-points, that structure's gap is zero in r²SCAN.", "The relaxed crystal is itself among the listed phases, one built by analogy with a form of Ti₃Se₄.", "Each spin is spread over several atoms or lies between them. The spin density's absolute value adds up to 0.38 μB per formula unit, and the moments within atomic spheres, without their signs, to 0.16. The state that counts as parallel spins has a net moment of 0.29 μB per formula unit. DFT often gives a metal weak moments that the real one lacks, so this one's may not be real.", "Another opposed order of its spins, which wasn't relaxed, may lie as low, and would have somewhat different moments and bands."]}, "run_times": {"relaxation_and_ground_state": ["The learned potential PET-MAD, first guess at the structure, which DFT may not use (7 atoms): 15 s on 4 vCPUs (AMD EPYC).", "r²SCAN single point, 25 runs: from 12 s (7 atoms, 108 k-points, spin-polarised, light settings) to 5.5 min (14 atoms, 384 k-points, spin-polarised) on 4 vCPUs, summing to 31 min.", "r²SCAN single point, 7 runs: from 8 s (14 atoms, 120 k-points, spin-polarised, light settings) to 97 s (14 atoms, 800 k-points, spin-polarised) on 16 vCPUs, summing to 4.1 min.", "r²SCAN relaxation (7 atoms, 240 k-points, spin-polarised, 6 steps): 25 s on 16 vCPUs (AMD EPYC).", "r²SCAN single point with band energies (14 atoms, 384 k-points, bands at 232 k-points, spin-polarised): 1.8 min on 16 vCPUs (Intel Xeon).", "Together these used 3.8 vCPU-hours."]}}